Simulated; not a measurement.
{"formula": "FeTiO3", "space_group": "R-3", "property": "the elastic constants, and the bulk, shear and Young's moduli", "method": {"name": "small strains, starting from the crystal as relaxed in BLYP", "program": "our DFT code", "run_in": "BLYP", "as_run": ["Our DFT code strained the relaxed crystal, in BLYP."], "in_general": "The cell is strained slightly along each independent direction, its atoms are relaxed, and the elastic constants are read from the stresses, in the ground state's own method and magnetic order. The moduli are Hill's means for a dense polycrystal at 0 K. They say how a perfect crystal gives at first, and nothing of when it yields or breaks. Our DFT code, VASP or ABINIT gives the forces and stresses, and our own scripts fit the constants to them. Outside our DFT code they also relax the atoms, and they correct VASP's stress for its cutoff.", "caveats": ["The ground state's runs didn't search the filling of the open d or f shell, so a state of lower energy, perhaps with a gap, may have been missed."]}, "notes": ["Our DFT code strained the relaxed crystal, in BLYP."], "caution": "Some of these results are doubtful; see the notes after them.", "structure": {"cell": {"a": 5.128, "c": 14.277}, "sites": [["Fe", "6c", 0, 0, 0.1483], ["Ti", "6c", 0, 0, 0.3535], ["O", "18f", 0.0148, 0.3652, 0.9208]], "relaxed_in": "BLYP", "starting_structure": "a measured one from the Crystallography Open Database"}, "values": {"bulk_modulus_in_GPa": null, "shear_modulus_in_GPa": null, "Young's_modulus_in_GPa": null}, "notes_on_the_results": {"notes": ["Stiffness: no reliable result. A strained cell lies 1.8 meV per atom lower than it would if its stress were linear in the strain, so the stresses give no reliable elastic constants. That can happen where a strain lets an open shell's orbitals or spins settle into another state, or where the crystal is near an instability.", "A linear fit to the stresses all the same gives, in GPa, C₁₁ = 280, C₁₂ = 143, C₁₃ = 97.2, C₃₃ = 218, C₄₄ = 7.1, C₁₄ = −9.6, C₁₅ = 3.0 (atoms relaxed under strains of about 2%, x along a and y in the plane of a and b). Hill's mean of those gives a bulk modulus of 159 GPa and a shear modulus of 29.1 GPa. These numbers may be far off, and don't count as results."]}, "run_times": {"this_calculation": ["Our DFT code, BLYP relaxation in a fixed cell for the elastic constants, 5 runs (10 atoms, 13×13×13 k-mesh, spin-polarised): from 38 s (2 steps) to 14 min (15 steps) on 16 vCPUs, summing to 39 min.", "Our DFT code, BLYP single point for the elastic constants (10 atoms, 13×13×13 k-mesh, spin-polarised): 62 s on 16 vCPUs (Intel Xeon).", "Together these used 11 vCPU-hours."]}}